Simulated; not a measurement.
{"formula": "Gd3AuO6", "space_group": "P-1", "property": "refractive index and optical absorption", "method": {"name": "r²SCAN by independent particles, moved to HSE06's gap, without excitons, local fields, phonons or spin–orbit coupling", "program": "dft", "known_error": "We have no test on magnets, and in our tests on 54 other crystals with direct gaps over 1.2 eV, it missed the refractive index measured below the gap by 3% on average."}, "notes": ["In a magnet one shift for all transitions is crude, and those within an ion's own shell, which colour many such crystals, are missing. If p, d or f levels of Au form a band edge, spin–orbit coupling mixes them, which can brighten a weak or forbidden transition, though not one that parity forbids, and can shrink the spread between polarisations. r²SCAN misplaces the f levels of Gd, so the transitions from or to them are unreliable.", "The onsets share the error of HSE06's gap. In our one test on a compound with trivalent Cu, Ag or Au, the mixed-valent AgO, HSE06's gap was a few tenths of an eV narrower than the measured one, though it often overstates other metals' gaps between d levels.", "The remaining notes are on the crystal's structure and ground state.", "The gap in r²SCAN is typically 20 to 30% too narrow, by our tests.", "r²SCAN can choose the wrong magnetic order, or give one to a crystal that really has none."], "values": {"refractive_index_at_long_wavelengths": 2.15, "electronic_permittivity": 4.62, "refractive_index_at_589_nm": 2.21, "refractive_index_at_589_nm_by_polarisation": {"at 38° from a": 2.03, "at 28° from c": 2.25, "at 16° from b": 2.34}, "birefringence_at_long_wavelengths": 0.259, "birefringence_at_589_nm": 0.306, "abbe_number": 24, "onset_of_direct_absorption_at_1_per_μm_eV": 3.66, "onset_above_band_gap_eV": 0.15, "onset_of_direct_absorption_at_10_per_μm_eV": 4.11, "direct_absorption_at_589_nm_per_μm": 0, "efficiency_of_an_ideal_solar_cell_0.5_μm_thick_by_direct_absorption_percent": 0.7}, "structure": {"cell": {"a": 3.665, "b": 5.588, "c": 7.062, "alpha": 90.45, "beta": 102.84, "gamma": 91.15}, "sites": [["Gd", "1a", 0, 0, 0], ["Gd", "2i", 0.3898, 0.4708, 0.7346], ["Au", "1b", 0, 0, 0.5], ["O", "2i", 0.1277, 0.7955, 0.2918], ["O", "2i", 0.1587, 0.3059, 0.3876], ["O", "2i", 0.4811, 0.7438, 0.9759]], "relaxed_in": "r²SCAN", "starting_structure": "a measured one from the Crystallography Open Database"}, "ground_state": {"method": "r²SCAN", "program": "dft", "energy_above_hull_meV_per_atom": 0, "magnetic_order": "antiferromagnetic"}, "notes_on_the_results": {"notes": ["Every transition is moved up by 1.24 eV, which makes the least direct gap 3.52 eV, as in HSE06. That is also its band gap, to within 0.02 eV.", "The transition across r²SCAN's least direct gap is forbidden or nearly so: its Kane energy 2|p|²/m is under 0.01 eV. The first transition at that point whose mean Kane energy is 1 eV or more lies 3.04 eV higher.", "Some polarisation reaches 1 per μm at 3.59 eV, and at 4.03 eV all of them do, a spread of 0.44 eV. The first polarisation lies at 31° from c and the last at 41° from a, 79° apart.", "Up to 11 eV, the mean ε₂, smoothed, has peaks of 2.6 at 5.2 eV and 5.9 at 7.2 eV.", "In hindsight, the test on AgO probably shows no error of HSE06's."]}, "run_times": {"this_property": ["HSE06 single point with band energies (20 atoms, 24 k-points, bands at 5 k-points, spin-polarised): 49 s on 16 vCPUs (AMD EPYC).", "r²SCAN single point with independent-particle optics, 2 runs (20 atoms, 150 k-points, spin-polarised): 67 s (1 k-point for the optics, 101 empty bands) and 13 min (133 empty bands) on 16 vCPUs (AMD EPYC).", "Together these used 4.0 vCPU-hours."]}}